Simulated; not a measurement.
{"formula": "TiPt2Al2", "space_group": "Pmmn", "property": "Bader charges", "method": {"name": "r²SCAN, with Bader's analysis of the density", "program": "our DFT code", "known_error": "In our tests on over 100 crystals, our DFT code's and VASP's mean charges of an element differed by 0.01 e in the median, and by about 0.3 e at most, in perchlorates, where our DFT code's match a calculation with all the electrons."}, "notes": ["Sites are numbered by element in the order of the structure's list, and are given only where an element's atoms differ by 0.05 e or more.", "A Bader charge is not an oxidation state: in a salt it's usually smaller, and in an alloy it also counts how the atoms share the space.", "Our own script averages the atoms' charges, and gives any maximum of the density on a bond between two like atoms of a non-metal or metalloid to those atoms.", "Electrons between the atoms, as in an electride, count as an atom's unless the density has a maximum there.", "The values leave out spin–orbit coupling."], "structure": {"origin_choice": 2, "cell": {"a": 4.256, "b": 4.258, "c": 9.171}, "sites": [["Ti", "2a", 0.25, 0.25, 0.1853], ["Pt", "2b", 0.25, 0.75, 0.3388], ["Pt", "2b", 0.25, 0.75, 0.9762], ["Al", "2a", 0.25, 0.25, 0.5073], ["Al", "2a", 0.25, 0.25, 0.8218]], "relaxed_in": "r²SCAN", "starting_structure": "a calculated one from the Alexandria database"}, "values": {"mean_charges_e": {"Ti": 1.58, "Pt": -2.71, "Al": 1.92}, "charges_of_unlike_sites_e": {"Pt1": -3.49, "Pt2": -1.93, "Al1": 1.89, "Al2": 1.95}, "mean_basin_volumes_Å3": {"Ti": 9.8, "Pt": 29.6, "Al": 7.0}}, "ground_state": {"method": "r²SCAN", "program": "our DFT code", "energy_above_hull_meV_per_atom": 52, "magnetic_order": "none"}, "run_times": {"this_property": ["Our DFT code, r²SCAN single point with Bader charges (10 atoms, 512 k-points): 40 s on 4 vCPUs (AMD EPYC)."]}}